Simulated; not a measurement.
{"material": "amorphous Al₀.₇Ti₀.₃O₁.₆₅ on GaN", "family": "amorphous insulators on GaN and silicon carbide", "design": {"channel": "GaN", "host": "Al", "guest": "Ti", "share": 0.3, "nitrogen": 0}, "what": "one cell of amorphous Al₀.₇Ti₀.₃O₁.₆₅", "formula": "Al30Ti13O71", "method": "Quenched from the melt with the learned potential PET-MAD, which also gave the vibrations, and relaxed with its cell in r²SCAN (our DFT code). The gap with vibrations is from one snapshot, so its difference from the gap at rest is noisy. A gap is at Γ. It passes over one filled level for every 20 anions, and up to as many empty ones that are spread over fewer than ten atoms. The optical permittivity is from r²SCAN in VASP.", "check_against_measurements": {"summary": "Barriers for holes were compared with 18 photoemission values from three groups, mostly of simple oxides on GaN. A change of insulator within one group's values was 0.63 eV off, against 1.03 eV for predicting no change, but among the metal oxides alone it was hardly better than predicting no change. Barriers for electrons failed the same check (1.6 eV off, no better than no change), and oxynitrides, the interface's own dipole and the other properties are unchecked.", "properties": {"barrier for holes": {"bar": "missed, with an error in a change of 0.63 eV, where 0.5 was allowed and predicting no change gives 1.03", "least_change_taken_as_resolved": "0.65 eV"}}, "failed": {"barrier for electrons": "an error in a change of 1.63 eV, against a bar of 0.50 and 1.60 for predicting no change"}}, "known_limit": "Against 12 measured cases on GaN and SiC, ten of this method's conduction edges were within about 0.8 eV, as often high as low. MgO's was about 3 eV too low, and that of an oxide of Al and Ti 1.5 eV too high. So a change in the barrier for electrons between insulators was no better than predicting none.", "caveats": ["By our own rule, a cell is partly crystallised if its cations' strongest Bragg peak is over half a perfect crystal's. Glassy ones have 0.15 to 0.4 of it, and some lie between.", "The hybrid's gaps of these glasses can miss those of real films by about 2 eV either way. Silica's is 9.9 eV against a measured 8.9 (Afanas'ev and Stesmans, 2000), and MgO's barriers on GaN are 2.3 eV for holes and 0.1 for electrons, against a measured 1.2 and 2.8 (Supardan and colleagues, 2019)."], "quench_ps": 14.4, "partly_crystallised": false, "density_g_cm3": 3.056, "optical_permittivity_zz": 3.258, "gap_ev": {"r2scan": 4.029, "hse06": 5.347, "dielectric_dependent_pbe0": 6.708, "dielectric_dependent_pbe0_with_vibrations": 6.557}, "cations": {"Al": {"anions_around": 4.433, "median_bond_angstrom": 1.792}, "Ti": {"anions_around": 5.385, "median_bond_angstrom": 1.916}}, "largest_force_left_ev_angstrom": 0.034, "structure_from_learned_potential": {"lattice_angstrom": [[11.197, 0.0, 0.0], [0.0, 11.197, 0.0], [0.0, 0.0, 11.197]], "sites_fractional": [["O", 0.0466, 0.7197, 0.6693], ["O", 0.3816, 0.0656, 0.9196], ["Ti", 0.6159, 0.2539, 0.1189], ["Al", 0.2528, 0.8346, 0.4315], ["Al", 0.9647, 0.2394, 0.4611], ["O", 0.6637, 0.7431, 0.9201], ["O", 0.8945, 0.048, 0.9529], ["Al", 0.7569, 0.7393, 0.5722], ["Al", 0.8021, 0.5726, 0.2255], ["O", 0.3798, 0.7702, 0.5006], ["Al", 0.7768, 0.0299, 0.0603], ["O", 0.8699, 0.635, 0.4996], ["O", 0.6335, 0.7075, 0.476], ["Al", 0.2484, 0.054, 0.2725], ["Al", 0.0626, 0.2227, 0.9106], ["Al", 0.906, 0.8376, 0.1793], ["Ti", 0.963, 0.7549, 0.4135], ["O", 0.8748, 0.4994, 0.1091], ["Al", 0.9255, 0.9874, 0.5985], ["O", 0.1889, 0.9168, 0.552], ["O", 0.1231, 0.07, 0.9561], ["O", 0.2748, 0.1533, 0.1495], ["Ti", 0.1323, 0.2921, 0.2134], ["Al", 0.4862, 0.236, 0.5617], ["O", 0.2156, 0.277, 0.9213], ["O", 0.3454, 0.8717, 0.7246], ["O", 0.9112, 0.3595, 0.5475], ["Al", 0.6791, 0.1406, 0.3719], ["O", 0.8342, 0.163, 0.386], ["Al", 0.2419, 0.4167, 0.8506], ["O", 0.7702, 0.8679, 0.1022], ["O", 0.5969, 0.2585, 0.4469], ["Ti", 0.9866, 0.9387, 0.8667], ["O", 0.3927, 0.4487, 0.8317], ["O", 0.2798, 0.1054, 0.6835], ["Ti", 0.6551, 0.0129, 0.6067], ["Al", 0.1514, 0.8083, 0.0305], ["O", 0.1456, 0.5194, 0.4978], ["O", 0.6685, 0.644, 0.1737], ["O", 0.1063, 0.6772, 0.0993], ["O", 0.1625, 0.5299, 0.9158], ["O", 0.4868, 0.5464, 0.0503], ["O", 0.7627, 0.6474, 0.7136], ["Al", 0.649, 0.77, 0.0769], ["Ti", 0.4912, 0.655, 0.4394], ["O", 0.4474, 0.6949, 0.262], ["O", 0.6719, 0.8556, 0.6566], ["O", 0.7989, 0.0687, 0.6435], ["O", 0.6503, 0.0093, 0.4514], ["O", 0.8822, 0.8328, 0.8199], ["Ti", 0.9363, 0.3492, 0.7277], ["Al", 0.5301, 0.5526, 0.1985], ["O", 0.7844, 0.3204, 0.7486], ["O", 0.0909, 0.0628, 0.246], ["Ti", 0.0504, 0.5524, 0.0248], ["O", 0.3097, 0.9061, 0.298], ["O", 0.9647, 0.3618, 0.9164], ["O", 0.011, 0.2848, 0.3154], ["O", 0.2884, 0.8535, 0.0716], ["Al", 0.0192, 0.0567, 0.0913], ["Al", 0.9444, 0.055, 0.3246], ["O", 0.9906, 0.5115, 0.7144], ["Al", 0.4001, 0.0233, 0.7539], ["O", 0.0241, 0.2188, 0.7571], ["O", 0.2467, 0.678, 0.6927], ["O", 0.0849, 0.4209, 0.1294], ["O", 0.6071, 0.3925, 0.2148], ["O", 0.5063, 0.0944, 0.6365], ["O", 0.6359, 0.0775, 0.021], ["O", 0.2262, 0.4365, 0.6926], ["O", 0.2741, 0.1041, 0.4211], ["O", 0.5211, 0.3323, 0.6807], ["Al", 0.6074, 0.8309, 0.7967], ["Al", 0.6433, 0.6228, 0.8182], ["Al", 0.5018, 0.4374, 0.9428], ["Ti", 0.9231, 0.6681, 0.7745], ["O", 0.3642, 0.3348, 0.5352], ["O", 0.7774, 0.4715, 0.3464], ["Al", 0.3902, 0.8198, 0.1809], ["Ti", 0.1741, 0.8338, 0.7083], ["O", 0.6856, 0.4549, 0.5534], ["Al", 0.5117, 0.9957, 0.9823], ["O", 0.8772, 0.848, 0.5396], ["Al", 0.3939, 0.7196, 0.6604], ["O", 0.4368, 0.5728, 0.5894], ["O", 0.1192, 0.7529, 0.402], ["O", 0.0381, 0.9712, 0.7107], ["Al", 0.6299, 0.4061, 0.3829], ["Ti", 0.1871, 0.094, 0.5546], ["O", 0.0036, 0.0733, 0.4866], ["Al", 0.3931, 0.4372, 0.6662], ["O", 0.8788, 0.0544, 0.1773], ["O", 0.8972, 0.6955, 0.2586], ["O", 0.118, 0.2551, 0.5267], ["O", 0.1278, 0.8343, 0.8733], ["O", 0.0269, 0.2171, 0.0769], ["O", 0.5211, 0.7053, 0.7568], ["O", 0.242, 0.3544, 0.3152], ["Al", 0.6602, 0.3951, 0.6994], ["O", 0.019, 0.8907, 0.0757], ["O", 0.7746, 0.2638, 0.0715], ["O", 0.5429, 0.9623, 0.8287], ["Al", 0.2664, 0.1402, 0.992], ["Al", 0.1329, 0.5679, 0.6496], ["Al", 0.8294, 0.4839, 0.4957], ["O", 0.9334, 0.6269, 0.923], ["O", 0.933, 0.8966, 0.3245], ["O", 0.5194, 0.8672, 0.0875], ["Ti", 0.2144, 0.3777, 0.4737], ["O", 0.6078, 0.144, 0.2366], ["O", 0.5089, 0.2953, 0.006], ["O", 0.6258, 0.4746, 0.8393], ["O", 0.5138, 0.5113, 0.3609], ["Ti", 0.9099, 0.3451, 0.069]]}, "structure_after_r2scan": {"lattice_angstrom": [[11.338, 0.068, 0.1], [0.068, 11.362, 0.341], [0.1, 0.341, 10.841]], "sites_fractional": [["O", 0.0492, 0.7174, 0.6715], ["O", 0.386, 0.0701, 0.9186], ["Ti", 0.6216, 0.261, 0.122], ["Al", 0.2525, 0.8311, 0.4289], ["Al", 0.9626, 0.244, 0.451], ["O", 0.6538, 0.7445, 0.9216], ["O", 0.9055, 0.0522, 0.9454], ["Al", 0.748, 0.7436, 0.5722], ["Al", 0.8165, 0.5792, 0.2216], ["O", 0.3821, 0.768, 0.4941], ["Al", 0.7823, 0.0399, 0.0501], ["O", 0.8654, 0.6385, 0.5039], ["O", 0.6339, 0.7124, 0.4691], ["Al", 0.244, 0.0512, 0.2738], ["Al", 0.0615, 0.2204, 0.9108], ["Al", 0.8985, 0.8517, 0.1838], ["Ti", 0.9642, 0.7544, 0.4199], ["O", 0.9003, 0.4915, 0.1238], ["Al", 0.9172, 0.9823, 0.6038], ["O", 0.1895, 0.9127, 0.5482], ["O", 0.1315, 0.0681, 0.9576], ["O", 0.2713, 0.1589, 0.1503], ["Ti", 0.1519, 0.2961, 0.211], ["Al", 0.4878, 0.2426, 0.5642], ["O", 0.2129, 0.2753, 0.9139], ["O", 0.3504, 0.8654, 0.7247], ["O", 0.908, 0.3555, 0.5446], ["Al", 0.6816, 0.1467, 0.377], ["O", 0.8352, 0.167, 0.3773], ["Al", 0.2358, 0.4172, 0.8477], ["O", 0.7688, 0.8772, 0.0955], ["O", 0.6054, 0.264, 0.452], ["Ti", 0.9887, 0.9337, 0.8674], ["O", 0.3849, 0.4499, 0.8342], ["O", 0.2659, 0.0932, 0.6881], ["Ti", 0.6479, 0.0133, 0.6229], ["Al", 0.1523, 0.8003, 0.0351], ["O", 0.131, 0.5207, 0.4999], ["O", 0.6795, 0.644, 0.1662], ["O", 0.1088, 0.6617, 0.0888], ["O", 0.1443, 0.5347, 0.877], ["O", 0.4896, 0.5483, 0.0481], ["O", 0.756, 0.6495, 0.7183], ["Al", 0.6519, 0.7801, 0.0779], ["Ti", 0.4961, 0.657, 0.4331], ["O", 0.4589, 0.6995, 0.2557], ["O", 0.6565, 0.8515, 0.656], ["O", 0.7928, 0.0584, 0.6576], ["O", 0.6528, 0.0156, 0.4621], ["O", 0.8868, 0.832, 0.8232], ["Ti", 0.9287, 0.3497, 0.7328], ["Al", 0.5433, 0.5541, 0.1946], ["O", 0.7794, 0.3161, 0.7602], ["O", 0.0901, 0.0448, 0.2491], ["Ti", 0.0492, 0.5465, 0.0134], ["O", 0.3145, 0.9095, 0.2934], ["O", 0.9647, 0.3596, 0.9231], ["O", 0.0095, 0.2883, 0.2946], ["O", 0.2894, 0.8396, 0.069], ["Al", 0.0273, 0.0497, 0.0913], ["Al", 0.9432, 0.0525, 0.327], ["O", 0.9756, 0.5115, 0.7066], ["Al", 0.3934, 0.0196, 0.7514], ["O", 0.0209, 0.2223, 0.7558], ["O", 0.2467, 0.6758, 0.6871], ["O", 0.1185, 0.4141, 0.1043], ["O", 0.6209, 0.3953, 0.2143], ["O", 0.4957, 0.0987, 0.636], ["O", 0.644, 0.0904, 0.0097], ["O", 0.2277, 0.4331, 0.6831], ["O", 0.2626, 0.1043, 0.4199], ["O", 0.5208, 0.3319, 0.6865], ["Al", 0.5808, 0.8237, 0.7972], ["Al", 0.6404, 0.6206, 0.8298], ["Al", 0.4936, 0.4387, 0.9461], ["Ti", 0.9154, 0.6696, 0.7692], ["O", 0.3652, 0.3364, 0.5355], ["O", 0.785, 0.4786, 0.3485], ["Al", 0.3953, 0.8254, 0.1771], ["Ti", 0.1781, 0.828, 0.7068], ["O", 0.6883, 0.4564, 0.5577], ["Al", 0.5222, 0.0106, 0.9768], ["O", 0.8737, 0.8433, 0.5542], ["Al", 0.3939, 0.7124, 0.6582], ["O", 0.4387, 0.5712, 0.5874], ["O", 0.1196, 0.758, 0.398], ["O", 0.0397, 0.9725, 0.7055], ["Al", 0.6419, 0.412, 0.3888], ["Ti", 0.1741, 0.0895, 0.5577], ["O", 0.9969, 0.0742, 0.4869], ["Al", 0.3945, 0.4348, 0.664], ["O", 0.8822, 0.043, 0.1741], ["O", 0.9, 0.704, 0.2563], ["O", 0.1124, 0.2542, 0.5212], ["O", 0.1302, 0.8324, 0.874], ["O", 0.0324, 0.209, 0.0791], ["O", 0.5126, 0.6935, 0.7635], ["O", 0.2379, 0.3642, 0.3219], ["Al", 0.6572, 0.3932, 0.7081], ["O", 0.0217, 0.8853, 0.0777], ["O", 0.7847, 0.2599, 0.0805], ["O", 0.5432, 0.9645, 0.8229], ["Al", 0.2674, 0.141, 0.9876], ["Al", 0.1273, 0.5678, 0.6582], ["Al", 0.8329, 0.4881, 0.5022], ["O", 0.921, 0.62, 0.9228], ["O", 0.921, 0.8966, 0.3367], ["O", 0.5237, 0.8799, 0.0857], ["Ti", 0.2078, 0.3831, 0.4877], ["O", 0.6063, 0.1467, 0.2402], ["O", 0.5048, 0.2975, 0.0157], ["O", 0.6211, 0.4722, 0.8445], ["O", 0.5254, 0.5141, 0.3606], ["Ti", 0.9195, 0.3341, 0.0886]]}, "run_times": ["r²SCAN and HSE06 on the channel's crystal in our DFT code (4 atoms): 11 s on 16 vCPUs (Intel Xeon).", "melt, quench and vibrations of the glass with PET-MAD, 6 runs (114 atoms): 2,612 to 3,048 s each on 4 vCPUs (AMD EPYC).", "r²SCAN relaxation of the glass in our DFT code, 6 runs (114 atoms): 104 to 600 s each on 16 vCPUs (AMD EPYC, Intel Xeon).", "levels of the glass in our DFT code, once with HSE06 and twice with dielectric-dependent PBE0, 6 runs (114 atoms): 201 to 953 s each on 16 vCPUs (AMD EPYC).", "melt and quench of the insulator on the channel with PET-MAD, 10 runs (299 atoms): 693 to 1,829 s each on 16 vCPUs (AMD EPYC, Intel Xeon).", "r²SCAN relaxation of the stack in our DFT code, 10 runs (389 atoms): 298 to 948 s each on 16 vCPUs (AMD EPYC, Intel Xeon)."]}